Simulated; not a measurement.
{"formula": "Rb2ZnNiF6", "space_group": "Fm-3m", "property": "refractive index and optical absorption", "method": {"name": "r²SCAN+U by independent particles, moved to HSE06's gap, without excitons, local fields, phonons or spin–orbit coupling", "program": "dft", "known_error": "We have no test on magnets, and in our tests on 54 other crystals with direct gaps over 1.2 eV, it missed the refractive index measured below the gap by 3% on average."}, "notes": ["In a magnet one shift for all transitions is crude, and those within an ion's own shell, which colour many such crystals, are missing. Its magnetic order, with its orbitals, has less symmetry than the given structure, and so adds to any difference between polarisations. Domains, or warmth, would average that part out.", "The onsets share the error of HSE06's gap. In our tests on 44 magnetic insulators of 3d metals, HSE06 missed the measured gap, mostly an edge of absorption, by 0.7 eV on average, and was usually too wide.", "The remaining notes are on the crystal's structure and ground state.", "In our tests on five chlorides and bromides, the gap in r²SCAN with a U was up to 1.5 eV too narrow. We have tested no fluoride, whose gap may be several eV too narrow.", "r²SCAN+U can choose the wrong magnetic order, or give one to a crystal that really has none."], "caution": "The crystal's structure or ground state is in some doubt; see the notes after the results.", "values": {"refractive_index_at_long_wavelengths": 1.53, "electronic_permittivity": 2.35, "refractive_index_at_589_nm": 1.54, "abbe_number": 84, "onset_of_direct_absorption_at_1_per_μm_eV": 6.49, "onset_above_band_gap_eV": 0.45, "onset_of_direct_absorption_at_10_per_μm_eV": 7.05, "direct_absorption_at_589_nm_per_μm": 0, "efficiency_of_an_ideal_solar_cell_0.5_μm_thick_by_direct_absorption_percent": 0.0}, "structure": {"cell": {"a": 8.18}, "sites": [["Rb", "8c", 0.25, 0.25, 0.25], ["Zn", "4a", 0, 0, 0], ["Ni", "4b", 0.5, 0.5, 0.5], ["F", "24e", 0.251, 0, 0]], "relaxed_in": "r²SCAN+U (U = 2.4 eV on Ni)", "starting_structure": "a calculated one from the Alexandria database"}, "ground_state": {"method": "r²SCAN+U", "program": "dft", "energy_above_hull_meV_per_atom": 2, "magnetic_order": "antiferromagnetic"}, "notes_on_the_results": {"notes": ["Every transition is moved up by 1.43 eV, which makes the least direct gap 6.15 eV, as in HSE06. The band gap in HSE06 is 6.04 eV, and without phonons nothing is absorbed between the two.", "The transition across r²SCAN+U's least direct gap is forbidden or nearly so: its Kane energy 2|p|²/m is under 0.01 eV. No transition at that point up to 3.0 eV higher has a mean Kane energy of 1 eV.", "Direct absorption that is under 1 per μm, but can still matter in a thick piece, begins at the least direct gap of 6.15 eV.", "The polarisations' onsets lie close together: their spread, from where one reaches 1 per μm to where all do, is 0.05 eV.", "Up to 13 eV, the mean ε₂, smoothed by 0.1 eV, has 5 peaks, of which the lowest in energy and the most prominent are 0.39 at 7.1 eV, 0.98 at 7.6 eV, 1.2 at 9.9 eV and 1.3 at 11.2 eV.", "The remaining notes are on the crystal's structure and ground state.", "In rougher runs, whose k-points may differ, another magnetic order lies only 0.9 meV per Ni above the one that is given, and has a gap in r²SCAN+U that is about 0.4 eV wider."]}, "run_times": {"this_property": ["HSE06 single point with band energies (20 atoms, 32 k-points, bands at 2 k-points, spin-polarised): 20 s on 16 vCPUs (AMD EPYC).", "r²SCAN+U single point with independent-particle optics (20 atoms, 216 k-points, 160 bands, k·p interpolation between the k-points, spin-polarised): 46 s on 16 vCPUs (AMD EPYC).", "r²SCAN+U single point with independent-particle optics (20 atoms, 216 k-points, 1 k-point for the optics, 48 empty bands, spin-polarised): 31 s on 16 vCPUs (AMD EPYC).", "Together these used 26 vCPU-minutes."]}}